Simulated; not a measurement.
{"formula": "CsRb2ZnH5", "space_group": "I4/mcm", "property": "refractive index and optical absorption", "method": {"name": "r²SCAN by independent particles, moved to HSE06's gap, without excitons, local fields, phonons or spin–orbit coupling", "program": "dft", "known_error": "In our tests on 54 crystals with direct gaps over 1.2 eV, it missed the refractive index measured below the gap by 3% on average, while Abbe numbers were about a quarter too high, and absorption near the edge was often only half the measured."}, "notes": ["The onsets share the error of HSE06's gap. In our tests on 150 semiconductors to which it gave 1 to 4 eV, HSE06 missed the measured gap by 0.3 eV on average, and was up to about 1 eV too narrow in ionic ones.", "The remaining notes are on the crystal's structure and ground state.", "The gap in r²SCAN is typically 20 to 30% too narrow, by our tests."], "values": {"refractive_index_at_long_wavelengths": 1.71, "electronic_permittivity": 2.92, "refractive_index_at_589_nm": 1.75, "refractive_index_at_589_nm_by_polarisation": {"across c": 1.74, "along c": 1.77}, "birefringence_at_long_wavelengths": 0.023, "birefringence_at_589_nm": 0.025, "abbe_number": 23, "onset_of_direct_absorption_at_1_per_μm_eV": 4.0, "onset_above_band_gap_eV": 0.12, "onset_of_direct_absorption_at_10_per_μm_eV": 5.14, "direct_absorption_at_589_nm_per_μm": 0, "efficiency_of_an_ideal_solar_cell_0.5_μm_thick_by_direct_absorption_percent": 0.0}, "structure": {"cell": {"a": 7.938, "c": 11.892}, "sites": [["Cs", "4a", 0, 0, 0.25], ["Rb", "8h", 0.1782, 0.6782, 0], ["Zn", "4b", 0, 0.5, 0.25], ["H", "4c", 0, 0, 0], ["H", "16l", 0.1179, 0.6179, 0.3337]], "relaxed_in": "r²SCAN", "starting_structure": "a calculated one from the Alexandria database"}, "ground_state": {"method": "r²SCAN", "program": "dft", "energy_above_hull_meV_per_atom": 2, "magnetic_order": "none"}, "notes_on_the_results": {"notes": ["Every transition is moved up by 0.61 eV, which makes the least direct gap 3.88 eV, as in HSE06. That is also its band gap.", "The transition across r²SCAN's least direct gap, at Γ, is forbidden or nearly so: its Kane energy 2|p|²/m is under 0.01 eV. The first transition at that point whose mean Kane energy is 1 eV or more lies 0.90 eV higher.", "Some polarisation reaches 1 per μm at 3.98 eV, and at 4.79 eV all of them do, a spread of 0.81 eV. By axis, it is first reached at 3.98 eV across c and 4.79 eV along c.", "Up to 11 eV, the mean ε₂, smoothed by 0.1 eV, has a peak of 4.6 at 6.6 eV."]}, "run_times": {"this_property": ["HSE06 single point (18 atoms, 16 k-points): 17 s on 16 vCPUs (Intel Xeon).", "r²SCAN single point with independent-particle optics (18 atoms, 75 k-points, 116 bands, k·p interpolation between the k-points): 63 s on 4 vCPUs (Intel Xeon).", "r²SCAN single point with independent-particle optics (18 atoms, 75 k-points, 1 k-point for the optics, 34 empty bands): 22 s on 4 vCPUs (Intel Xeon).", "Together these used 10 vCPU-minutes."]}}